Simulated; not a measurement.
{"formula": "Ag5Al4", "space_group": "I4/mmm", "property": "electric field gradients and quadrupole couplings", "method": {"name": "r²SCAN", "program": "dft", "known_error": "In our tests on 74 crystals, 83 quadrupole couplings of various elements lay typically 10% from the measured ones, and within 25% four times in five, though small ones can be far off."}, "notes": ["The gradients are for atoms at rest. Vzz is the tensor's principal value of largest size. A coupling is the size of eQVzz/h, for the isotope's tabulated quadrupole moment Q (Stone, IAEA, INDC(NDS)-0833, 2021). A site's number counts its element's sites in the structure's order."], "caution": "Some of these results are doubtful; see the notes after them.", "structure": {"cell": {"a": 8.754, "c": 3.851}, "sites": [["Ag", "2a", 0, 0, 0], ["Ag", "8i", 0.3251, 0, 0], ["Al", "8h", 0.3346, 0.3346, 0]], "relaxed_in": "r²SCAN", "starting_structure": "a calculated one from the Alexandria database"}, "values": {"sites": {"Ag1": {"Vzz_1e21_V_per_m2": 2.53, "asymmetry": 0.0}, "Ag2": {"Vzz_1e21_V_per_m2": -1.68, "asymmetry": 0.91}, "Al": {"Vzz_1e21_V_per_m2": -0.13, "asymmetry": 0.48, "Vzz_axis": "at right angles to c", "isotope": "27Al", "quadrupole_coupling_size_MHz": 0.45, "highest_NQR_line_MHz": 0.13}}}, "ground_state": {"method": "r²SCAN", "program": "dft", "energy_above_hull_meV_per_atom": 55, "magnetic_order": "none"}, "notes_on_the_results": {"notes": ["At Al, a coarser mesh of k-points changes the gradient by 30%.", "By Löwdin's projections, Al's p orbital along the axis of Vzz holds 0.82 electrons, and the two across it 0.87 each on average. These counts move charge from anions to cations, so they compare only between sites with like neighbours, and to about 0.03 electron. In our tests an imbalance of under 0.2 electron followed the gradient poorly.", "At Ag1 and Ag2, a coarser mesh of k-points may change the gradient by up to a quarter, or by 0.04 × 10²¹ V/m² where it is small.", "Where the asymmetry is near 1, Vzz's sign and axis say little.", "The remaining notes are on the crystal's structure and ground state.", "The crystal's relaxation began in space group Immm with 9 atoms in the primitive cell, and ended within 0.03 Å of the higher symmetry of space group I4/mmm.", "Another structure of this formula, one from Alexandria in space group P-1, lies 33 meV per atom below the crystal."]}, "run_times": {"this_property": ["r²SCAN single point with electric field gradients, 2 runs (9 atoms): 5 s (1,296 k-points) and 26 s (3,072 k-points) on 16 vCPUs.", "r²SCAN single point (9 atoms, 640 k-points): 35 s on 4 vCPUs (Intel Xeon).", "Together these used 11 vCPU-minutes."]}}